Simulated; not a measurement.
{"formula": "Ag2CdSiSe2S2", "space_group": "C2", "property": "self-trapping of a carrier as a small polaron", "of": {"carrier": "electron"}, "method": {"name": "r²SCAN supercell at one k-point, searched from several distortions in PBEsol, with the carrier's self-interaction avoided by taking its energy from an orbital of the distorted, neutral cell and its forces from a run with a twentieth of it", "program": "VASP 6.6.1, with our DFT code for the permittivities", "known_error": "In 34 cases in oxides and halides, of which only three were free holes, it agreed with measurement on whether a carrier traps itself."}, "notes": ["A starting distortion around a single atom was calculated for Cd, Si and Ag, and for no other element.", "Only a few of the crystal's bonds and sites were distorted, so a trap elsewhere isn't ruled out.", "The remaining notes are on the crystal's structure and ground state.", "r²SCAN puts Cu's and Ag's filled d levels too high, so such a compound's gap is typically 0.6 to 1.1 eV too narrow, and can close."], "structure": {"cell": {"a": 13.061, "b": 5.675, "c": 5.685, "beta": 115.06}, "sites": [["Ag", "4c", 0.2498, 0, 0.2875], ["Cd", "2a", 0, 0.5184, 0], ["Si", "2b", 0, 0.0255, 0.5], ["Se", "4c", 0.1207, 0.7959, 0.8344], ["S", "4c", 0.1065, 0.2337, 0.3819]], "relaxed_in": "r²SCAN", "starting_structure": "a calculated one from the Open Quantum Materials Database"}, "values": {"trapping_energy_eV": 0.0}, "ground_state": {"method": "r²SCAN", "program": "our DFT code", "energy_above_hull_meV_per_atom": 33, "magnetic_order": "none"}, "notes_on_the_results": {"notes": ["The supercell has 48 atoms, and its images lie 10.8 Å apart. In that cell, at one mean-value k-point, away from Γ, VASP relaxed three starting distortions with PBEsol, in which none bound the electron, and then the likeliest of them with r²SCAN. In r²SCAN, at that k-point, the undistorted cell's lowest empty orbital is 26% on Se, 25% on S, 23% on Cd, 17% on Ag and 9% on Si, counting only what lies within spheres about the atoms, which would miss much of it if it is s-like.", "No self-trapped electron was found. From the likeliest starting structure it spread too far to count as localised in both functionals, even when the forces that it exerts on the atoms were artificially increased. So the trapping energy is given as 0. A large polaron, wider than the cell, isn't ruled out."]}, "run_times": {"this_property": ["Our DFT code, r²SCAN single point (8 atoms, 48 k-points): 9 s on 4 vCPUs (Intel Xeon 6975P-C).", "Our DFT code, r²SCAN DFPT Γ-point phonons, permittivity and Born charges with their ground state (8 atoms, 128 k-points, further k-points of its own for the field's response): 4.7 min on 16 vCPUs (Intel Xeon).", "pydefect, finite-size charge corrections: 3 s on 4 vCPUs (AMD EPYC)."]}}